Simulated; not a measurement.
{"material": "amorphous As₃₆Ge₁₁Se₅₃", "family": "selector and phase-change alloys", "design": {"base": "Se", "second": "Ge", "second_percent": 11, "third": "As", "third_percent": 36, "fourth": null, "fourth_percent": 0}, "nominal_atomic_percent": {"As": 36.0, "Ge": 11.0, "Se": 53.0}, "method": "One cell of this glass, which learned potentials quenched from the melt and DFT then relaxed. One cell's values scatter about the glass's. The melts were cooled under a load, which was chosen to bring six trial glasses near their measured densities. So fast a quench leaves more disorder than a real glass has, and the composition may really crystallise or unmix. VASP then calculated the cells in r²SCAN+rVV10 at one k-point, without spin. A cell counts as relaxed if no force is over 0.15 eV/Å. A learned potential proposes how the ions follow a strain or a field, and directions in which it slides are pinned. That can leave one cell's modulus a fifth too high. The moduli are Voigt's averages, an upper bound. Neighbours are counted within 0.4 Å of the sum of their covalent radii but not across four-membered rings, and their means are over the atoms. The mean bond length averages each kind of bond's median. The formation energy is from the elements' crystals and molecules, whose runs had their own cutoff and k-meshes, with no correction. The electrons' responses are plain r²SCAN's. The spectrum is of independent electrons on a finer mesh, with the empty bands raised by HSE06's shift. Tauc's line is fitted where α is 100,000 to 400,000 per cm. The index is at 1550 nm, from that spectrum alone. The index leaves out the defects' absorption, below the Tauc gap or under 0.25 eV in r²SCAN. A nearly gapless cell's index can be a fifth from the others'.", "check_against_measurements": {"summary": "Against measurements on chalcogenide films and glasses, this method's mean error, and its root-mean-square error in a change, were: density 3% low and 4% (32 cases, and 1 with no value); Young's modulus 14% low and 20% (32 cases); index 7% high and 11% (18 cases); dielectric constant κ 4% high and 24% (8 cases, and 2 with no value); Tauc gap 22% low and 29% (27 cases). Over amorphous materials of all sorts, they were 1% high and 2% for 50 bond lengths, and 1% high and 13% for 53 coordination numbers. Between like materials the Tauc gap did no better than predicting no change. There were too few cases to judge dielectric constant κ. No formation energy or thermal conductivity was compared.", "properties": {"density": {"bar": "met", "least_change_taken_as_resolved": "10%"}, "Young's modulus": {"bar": "missed, with an error in a change of 20%, against a bar of 13% and 44% for predicting no change", "least_change_taken_as_resolved": "22%"}, "refractive index": {"bar": "missed, with an error in a change of 11%, against a bar of 3.5% and 22% for predicting no change", "least_change_taken_as_resolved": "13%"}, "mean bond length": {"bar": "missed, with an error in a change of 2.7% among films, against a bar of 2% and 22% for predicting no change", "least_change_taken_as_resolved": "4%"}, "mean coordination number": {"bar": "missed, with an error in a change of 13% (15% among films), against a bar of 10% and 69% for predicting no change", "least_change_taken_as_resolved": "17%"}}, "failed": {"Tauc gap, between like materials": "an error in a change of 29%, against a bar of 9% and 24% for predicting no change"}}, "atoms_in_the_cell": {"As": 36, "Ge": 11, "Se": 53}, "density_g_per_cm3": 4.443, "youngs_modulus_gpa": 15.904, "mean_coordination": 2.6, "mean_bond_length_angstrom": 2.424, "formation_energy_ev_per_atom": -0.075, "static_dielectric_constant": 11.246, "refractive_index": 2.886, "tauc_gap_ev": 1.289, "bulk_modulus_gpa": 14.001, "shear_modulus_gpa": 6.067, "electronic_dielectric_constant": 8.109, "hse06_gap_between_levels_at_gamma_ev": 1.073, "failures": [], "structure_from_the_learned_potential": {"cubic_cell_side_angstrom": 14.158, "positions_angstrom": {"As": [[13.913, 2.448, 6.458], [8.139, 12.675, 6.45], [5.624, 1.205, 1.478], [7.7, 10.728, 11.616], [3.115, 0.927, 6.812], [8.53, 7.392, 1.791], [5.506, 1.328, 6.984], [9.853, 9.445, 2.767], [9.915, 8.519, 12.822], [1.81, 9.712, 3.546], [4.23, 3.589, 5.113], [13.127, 8.657, 1.623], [4.241, 11.691, 10.43], [0.437, 12.144, 0.852], [1.29, 12.749, 11.91], [8.666, 4.337, 11.294], [4.301, 4.791, 1.588], [13.795, 6.272, 11.615], [2.975, 10.962, 12.458], [11.614, 13.976, 6.268], [2.709, 2.93, 1.221], [11.45, 2.472, 6.905], [2.746, 4.351, 7.023], [8.547, 4.564, 6.206], [1.369, 5.107, 10.232], [14.037, 11.006, 10.849], [2.195, 7.202, 9.301], [2.879, 6.948, 13.449], [11.851, 8.472, 3.753], [2.947, 4.859, 12.109], [1.239, 4.101, 13.723], [12.184, 12.033, 0.139], [12.033, 2.036, 9.29], [12.256, 2.4, 2.938], [8.225, 6.826, 13.507], [13.018, 11.359, 7.3]], "Ge": [[7.654, 13.431, 9.557], [13.37, 1.284, 13.97], [7.221, 1.665, 12.206], [13.109, 8.254, 8.078], [6.632, 9.722, 3.679], [6.093, 5.059, 8.206], [4.476, 12.394, 4.948], [11.699, 4.958, 7.532], [4.517, 11.502, 1.56], [11.492, 6.179, 2.935], [4.397, 7.808, 10.209]], "Se": [[9.876, 6.415, 6.981], [0.23, 1.866, 8.748], [12.791, 4.518, 4.0], [8.662, 9.376, 4.824], [14.155, 11.29, 3.085], [4.731, 12.245, 13.504], [2.657, 1.791, 4.585], [6.389, 3.864, 12.097], [4.2, 9.819, 8.924], [6.195, 3.467, 2.227], [5.917, 0.535, 10.549], [3.253, 9.481, 1.616], [12.479, 10.389, 12.599], [3.239, 5.343, 3.681], [8.597, 10.303, 13.825], [11.303, 9.633, 7.367], [8.84, 0.357, 7.783], [3.196, 6.712, 7.13], [4.766, 8.161, 12.533], [0.81, 7.632, 2.83], [6.428, 5.776, 5.962], [6.248, 7.761, 2.353], [12.208, 6.601, 0.702], [12.772, 12.489, 9.426], [9.129, 12.627, 11.201], [6.521, 6.824, 9.7], [12.05, 13.902, 12.794], [9.656, 4.945, 13.435], [7.924, 3.562, 8.337], [7.524, 0.588, 0.144], [4.251, 3.653, 8.769], [6.852, 11.65, 8.19], [2.35, 13.037, 9.758], [6.804, 11.621, 2.309], [9.929, 2.067, 3.536], [11.725, 4.376, 9.883], [12.409, 7.774, 10.313], [13.628, 6.27, 6.926], [0.994, 8.09, 12.557], [4.038, 1.622, 13.886], [0.414, 0.265, 1.588], [2.873, 12.687, 6.623], [9.198, 5.47, 3.021], [12.051, 3.06, 0.646], [4.969, 10.078, 5.31], [9.027, 8.964, 10.632], [0.625, 2.241, 12.33], [10.247, 13.994, 4.288], [6.271, 14.035, 5.196], [13.755, 0.305, 5.353], [9.43, 2.04, 11.43], [0.707, 9.777, 7.686], [3.388, 13.044, 2.936]]}}, "structure_relaxed_by_dft": {"cubic_cell_side_angstrom": 14.213, "positions_angstrom": {"As": [[13.941, 2.493, 6.368], [8.247, 12.684, 6.495], [5.551, 1.235, 1.454], [7.665, 10.815, 11.571], [3.23, 0.884, 6.907], [8.552, 7.293, 1.778], [5.642, 1.22, 6.99], [9.846, 9.337, 2.722], [9.916, 8.78, 13.05], [1.834, 9.865, 3.486], [4.258, 3.673, 5.123], [13.222, 8.558, 1.621], [4.284, 11.741, 10.493], [0.388, 12.262, 0.743], [1.341, 12.889, 11.935], [8.721, 4.364, 11.19], [4.29, 4.862, 1.594], [13.842, 6.337, 11.653], [2.995, 11.075, 12.535], [11.76, 13.978, 6.4], [2.674, 2.977, 1.214], [11.504, 2.441, 6.909], [2.744, 4.483, 7.002], [8.593, 4.62, 6.232], [1.3, 5.144, 10.232], [14.193, 11.111, 10.849], [2.232, 7.277, 9.409], [2.838, 6.913, 13.517], [11.876, 8.405, 3.725], [2.879, 4.85, 12.103], [1.177, 4.162, 13.773], [12.205, 12.108, 0.006], [12.156, 2.001, 9.306], [12.172, 2.295, 2.966], [8.309, 6.948, 13.466], [13.143, 11.418, 7.271]], "Ge": [[7.627, 13.631, 9.572], [13.272, 1.331, 13.995], [7.263, 1.711, 12.289], [13.212, 8.283, 8.124], [6.62, 9.654, 3.741], [6.09, 5.061, 8.274], [4.546, 12.315, 5.005], [11.785, 4.915, 7.598], [4.541, 11.55, 1.571], [11.543, 6.074, 2.946], [4.441, 7.78, 10.371]], "Se": [[9.973, 6.421, 7.072], [0.279, 1.963, 8.676], [12.763, 4.385, 4.089], [8.705, 9.358, 4.808], [14.12, 11.294, 2.91], [4.789, 12.329, 13.57], [2.673, 1.824, 4.709], [6.554, 3.956, 12.31], [4.355, 9.786, 9.055], [6.18, 3.528, 2.172], [5.932, 0.775, 10.513], [3.291, 9.521, 1.584], [12.566, 10.45, 12.55], [3.225, 5.374, 3.724], [8.38, 10.489, 13.857], [11.426, 9.666, 7.361], [8.91, 0.356, 7.786], [3.262, 6.838, 7.232], [4.745, 8.159, 12.706], [0.855, 7.691, 2.938], [6.487, 5.861, 6.055], [6.283, 7.69, 2.37], [12.441, 6.407, 0.774], [12.871, 12.533, 9.436], [8.995, 12.837, 11.332], [6.558, 6.774, 9.827], [12.097, 13.967, 12.701], [9.982, 5.358, 13.067], [7.894, 3.522, 8.293], [7.443, 0.537, 0.153], [4.181, 3.718, 8.79], [6.864, 11.783, 8.289], [2.396, 13.077, 9.765], [6.783, 11.62, 2.443], [9.913, 1.935, 3.703], [11.75, 4.324, 9.963], [12.443, 7.812, 10.348], [13.748, 6.254, 7.082], [1.015, 8.14, 12.586], [4.005, 1.722, 13.897], [0.317, 0.327, 1.542], [2.936, 12.729, 6.657], [9.257, 5.346, 2.958], [11.784, 2.956, 0.674], [4.963, 9.944, 5.377], [9.192, 9.096, 10.776], [0.474, 2.331, 12.378], [10.349, 13.882, 4.47], [6.332, 14.025, 5.196], [13.852, 0.297, 5.349], [9.466, 2.052, 11.463], [0.74, 9.785, 7.666], [3.338, 12.96, 3.034]]}}, "run_times": ["melt and quench on a learned NEP in LAMMPS, and an anneal on PET-MAD-S 1.6, 6 runs (100 atoms): 1,006 to 1,145 s each on 4 vCPUs (AMD EPYC).", "r²SCAN+rVV10 relaxation in VASP, 6 runs (100 atoms): 427 to 1,272 s each on 16 vCPUs (AMD EPYC, Intel Xeon).", "r²SCAN response to a field in VASP, 4 runs (100 atoms): 1,973 to 3,527 s each on 16 vCPUs (AMD EPYC).", "r²SCAN+rVV10 force constants in VASP, 4 runs (100 atoms): 603 to 709 s each on 16 vCPUs (AMD EPYC, Intel Xeon).", "r²SCAN+rVV10 elastic constants in VASP, 6 runs (100 atoms): 716 to 1,679 s each on 16 vCPUs (AMD EPYC, Intel Xeon).", "HSE06 levels in VASP, 4 runs (100 atoms): 214 to 267 s each on 16 vCPUs (AMD EPYC, Intel Xeon).", "r²SCAN optical spectrum in VASP, 4 runs (100 atoms): 646 to 1,584 s each on 16 vCPUs (AMD EPYC, Intel Xeon)."]}